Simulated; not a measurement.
{"title": "Fe dissolved in Ru₂Al₃", "series": ["Fe in intermetallic compounds, on a host atom's site", "Guests in Ru₂Al₃, on the Al site", "Guests in Ru₂Al₃, on the Ru site"], "method": "Plane-wave PAW DFT in our DFT code, in a neutral periodic cell of the ideal crystal, of fixed size, at 0 K, with no zero-point energy or spin–orbit coupling. The learned potential PET-MAD-S 1.6 proposed starting structures, and gives none of the values. r²SCAN relaxed them with quicker settings: a 2×2×2 k-mesh, a smearing of 0.2 eV, coarser grids, larger cores for a host's late metals, and plane waves that fade out around 390 eV. r²SCAN's energies are single points at those structures, on a 5×5×5 mesh (interpolated from a coarser one) with that cutoff at 510 eV and a search for lower electronic and magnetic states, and are extrapolated from a smearing of 0.1 eV to none. PBEsol, RPBE and optB86b-vdW gave single points on the coarse mesh, with spin only where r²SCAN has moments and with those structures stretched to each one's own lattice, and take r²SCAN's correction for the mesh.", "definitions": "A solution energy is that of putting one guest atom in the crystal, and is positive where that costs energy. The guest comes from body-centred cubic Fe, whose atoms' moments, in μB, are 2.6 in r²SCAN, 2.1 in PBEsol, 2.2 in RPBE and 2.1 in optB86b-vdW. A removed host atom goes to a reservoir at either of two limits. Each is where the host meets that pure element (hexagonal close-packed Ru; face-centred cubic Al) or, if that comes first, where the other element's vacancies cost nothing. Each method has its own limits, which are named as in r²SCAN. These are outer bounds, which ignore antisites, the host's other compounds and any that the guest would form. A relaxation volume is by how much the defect would swell the crystal at a fixed shape (which the bulk modulus also assumes), from the cell's pressure. The strain energy is roughly what that swelling would take off the solution energy, and hasn't been taken off. A route's highest saddle includes the making of any vacancy, and so is its activation energy in equilibrium, along its easiest direction. Routes and sites that aren't listed aren't compared, and may be lower.", "known_errors": "These solution energies haven't been checked against measurements. In compounds, activation energies were on average 51% off the measured ones, and 9 of 10 were too high. That misses our mark for the values. In tests, a final mesh 1.6 times as dense moved 9 solution energies by 0.03 eV on average (0.9% of their size, and 0.06 eV at most). Cells of twice the size moved 15 solution energies by 0.05 eV on average (1.4% of their size, and 0.19 eV at most). VASP in our DFT code's place moved 9 solution energies by 0.01 eV on average (0.3% of their size, and 0.03 eV at most).", "doubts": ["Some of these results are doubtful; see the notes after them."], "host": {"name": "Ru₂Al₃", "structure": "Os₂Al₃ type", "space_group": "I4/mmm (139)", "r²SCAN lattice constants, Å": [3.077, 3.077, 14.287], "r²SCAN bulk modulus, GPa": 194, "supercell": "125 sites, at least 13.01 Å from their images", "formation energy, eV per atom": {"r²SCAN": -0.77, "PBEsol": -0.67, "RPBE": -0.67, "optB86b-vdW": -0.67}, "r²SCAN mean Bader charges, e": {"Ru": -2.96, "Al": 1.98}, "r²SCAN chemical potentials, in eV from the pure elements'": {"Ru-rich": {"Ru": 0.0, "Al": -1.28}, "Al-rich": {"Ru": -1.92, "Al": 0.0}}}, "sites": {"on the Ru site": {"solution energy, eV": {"against pure Ru": {"r²SCAN": 1.4, "PBEsol": 1.2, "RPBE": 1.22, "optB86b-vdW": 1.24}, "Ru-rich": {"r²SCAN": 1.4, "PBEsol": 1.2, "RPBE": 1.22, "optB86b-vdW": 1.24}, "Al-rich": {"r²SCAN": -0.51, "PBEsol": -0.47, "RPBE": -0.47, "optB86b-vdW": -0.43}}, "agreement": "r²SCAN, PBEsol, RPBE and optB86b-vdW put its value against pure Ru from 1.20 to 1.40 eV, a spread of 14% of r²SCAN's value.", "in r²SCAN": {"guest's nearest atoms' distances, Å": {"Al": [2.61, 2.61, 2.61, 2.61, 2.64, 2.64, 2.64, 2.64, 3.12], "Ru": [2.68, 3.04, 3.04, 3.04, 3.04]}, "guest's Bader charge, e": -0.76, "guest's Bader volume, Å³": 16.1, "guest's moment, μB": 2.3, "relaxation volume, Å³": 0.2, "those distances in the perfect crystal, Å": {"Al": [2.51, 2.51, 2.51, 2.51, 2.65, 2.65, 2.65, 2.65, 2.86], "Ru": [3.02, 3.08, 3.08, 3.08, 3.08]}, "guest's distance from the site, Å": 0.19, "largest move of a host atom, Å": 0.16, "strain energy of the fixed cell, eV": 0.0, "atoms around the guest (x y z from it, Å)": "Al -1.53 -1.53 1.45; Al 1.53 -1.53 1.45; Al -1.53 1.53 1.45; Al 1.53 1.53 1.45; Al 1.60 1.61 -1.34; Al 1.61 -1.61 -1.34; Al -1.61 1.61 -1.34; Al -1.61 -1.61 -1.34; Ru 0.00 0.00 -2.68; Ru 3.04 0.00 0.19; Ru 0.00 -3.04 0.19; Ru 0.00 3.04 0.19; Ru -3.04 0.00 0.19; Al 0.00 0.00 3.12"}}, "on the Al site": {"solution energy, eV": {"against pure Al": {"r²SCAN": 1.47, "PBEsol": 1.59, "RPBE": 1.43, "optB86b-vdW": 1.55}, "Ru-rich": {"r²SCAN": 0.19, "PBEsol": 0.47, "RPBE": 0.3, "optB86b-vdW": 0.44}, "Al-rich": {"r²SCAN": 1.47, "PBEsol": 1.59, "RPBE": 1.43, "optB86b-vdW": 1.55}}, "agreement": "r²SCAN, PBEsol, RPBE and optB86b-vdW put its value against pure Al from 1.43 to 1.59 eV, a spread of 11% of r²SCAN's value.", "in r²SCAN": {"guest's nearest atoms' distances, Å": {"Ru": [2.63, 2.63, 2.63, 2.63, 2.63, 2.63, 2.63, 2.63], "Al": [2.78, 2.78, 3.08, 3.08, 3.08, 3.08]}, "guest's Bader charge, e": 0.52, "guest's Bader volume, Å³": 10.7, "guest's moment, μB": 3.07, "relaxation volume, Å³": -0.8, "those distances in the perfect crystal, Å": {"Ru": [2.65, 2.65, 2.65, 2.65, 2.65, 2.65, 2.65, 2.65], "Al": [2.77, 2.77, 3.08, 3.08, 3.08, 3.08]}, "guest's distance from the site, Å": 0.0, "largest move of a host atom, Å": 0.02, "strain energy of the fixed cell, eV": 0.0, "atoms around the guest (x y z from it, Å)": "Ru 1.53 1.53 -1.50; Ru -1.53 1.53 1.50; Ru -1.53 1.53 -1.50; Ru 1.53 1.53 1.50; Ru 1.53 -1.53 1.50; Ru 1.53 -1.53 -1.50; Ru -1.53 -1.53 -1.50; Ru -1.53 -1.53 1.50; Al 0.00 0.00 -2.78; Al 0.00 0.00 2.78; Al 3.08 0.00 0.00; Al -3.08 0.00 0.00; Al 0.00 3.08 0.00; Al 0.00 -3.08 0.00", "each Wyckoff site's energy over the lowest, with the quicker settings, eV": [["2a", 0.0], ["4e", 0.17]]}}}, "compared": {"Ru-rich": {"lowest of these sites": {"r²SCAN": "Al site", "PBEsol": "Al site", "RPBE": "Al site", "optB86b-vdW": "Al site"}, "each route's highest saddle over the guest on its lowest site, eV": {"by Ru vacancies": {"r²SCAN": 6.96, "PBEsol": 6.1, "RPBE": 6.01, "optB86b-vdW": 6.0}, "by Al vacancies": {"r²SCAN": 2.83, "PBEsol": 2.72, "RPBE": 2.43, "optB86b-vdW": 2.53}}, "lowest of these routes": {"r²SCAN": "by Al vacancies", "PBEsol": "by Al vacancies", "RPBE": "by Al vacancies", "optB86b-vdW": "by Al vacancies"}}, "Al-rich": {"lowest of these sites": {"r²SCAN": "Ru site", "PBEsol": "Ru site", "RPBE": "Ru site", "optB86b-vdW": "Ru site"}, "each route's highest saddle over the guest on its lowest site, eV": {"by Ru vacancies": {"PBEsol": 3.69, "RPBE": 3.42, "optB86b-vdW": 3.53}, "by Al vacancies": {"r²SCAN": 6.08, "PBEsol": 5.9, "RPBE": 5.44, "optB86b-vdW": 5.63}}, "lowest of these routes": {"r²SCAN": "by Ru vacancies", "PBEsol": "by Ru vacancies", "RPBE": "by Ru vacancies", "optB86b-vdW": "by Ru vacancies"}}}, "notes_on_the_results": {"doubts": ["The route by Ru vacancies has doubts, which its own record lists.", "The route by Al vacancies has doubts, which its own record lists."]}, "run_times": ["r²SCAN relaxation of the perfect supercell, in our DFT code (125 atoms): 48 s on 16 vCPUs (AMD EPYC).", "r²SCAN single points at the full cutoff, on the fine mesh with a search for lower electronic states, and on the coarse mesh, in our DFT code, 3 runs (125 atoms): 32 to 43 s each on one H100.", "single points in PBEsol, RPBE, optB86b-vdW, in our DFT code, 3 runs (125 atoms): 14 to 31 s each on one H100.", "relaxations of a reference crystal or molecule in each functional, in our DFT code, 8 runs (1 to 5 atoms): 6 to 80 s each on 8 vCPUs (AMD EPYC, AMD EPYC 9755, Intel Xeon).", "a search for single sites' forms with the learned potential PET-MAD-S 1.6, which only proposes structures, 2 runs (125 atoms): 85 to 143 s each on 4 vCPUs (Intel Xeon).", "r²SCAN relaxations of one site, in our DFT code, 2 runs (125 atoms): 281 to 469 s each on 8 vCPUs (AMD EPYC 9755)."]}